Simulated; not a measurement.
{"material": "amorphous Y₀.₇Hf₀.₃O₁.₆₅ on monolayer MoSe₂", "family": "amorphous insulators on monolayer channels", "design": {"channel": "MoSe2", "host": "Y", "guest": "Hf", "share": 0.3, "nitrogen": 0}, "what": "one periodic stack of amorphous Y₀.₇Hf₀.₃O₁.₆₅ and monolayer MoSe₂, with two interfaces", "formula": "Hf13Mo12Y30H8O75Se24", "method": "A stack is periodic, with one perfect trigonal prismatic sheet of 12 formula units between the two faces of a film of the insulator. The film was melted and quenched alone by the learned potential PET-MAD, with every mass set to 25 u, and four hydrogens on each face, which extra anions balance (two H₂O in an oxide). Restraints kept it within 21 Å, the anions apart, and each hydrogen on an anion near its face. That potential, with D3's dispersion, laid the sheet on the film and set the stack's height. Then r²SCAN+rVV10 relaxed its atoms for up to about eight steps at Γ, and r²SCAN at one other k-point lined up the sheet and the film's middle by the potentials at their atoms. The insulator's edges are medians over 6 cells of the glass alone, which PET-MAD quenched and r²SCAN relaxed. They are from PBE0 with 1/ε∞ of exact exchange, in one snapshot of PET-MAD's zero-point and 300 K vibrations. The sheet is cut from the 2H crystal, as r²SCAN+rVV10 relaxes that. Its edges are the free sheet's in HSE06, each moved as spin–orbit coupling moves r²SCAN's. The code is our DFT code, but for the crystal, the spin–orbit shifts and the glass's ε∞, which are VASP's.", "check_against_measurements": {"summary": "This method failed its check, against 20 barriers for holes by photoemission on MoS₂ and WS₂ of one or more layers. A change of insulator was 1.31 eV off (root mean square), where 0.5 was allowed and predicting no change gives 1.28. The values were 1.0 eV off, and the worst, one each of TiO₂ and ZnO, 2.5 eV. Three changes of channel on silica were 0.95 eV off, against 0.57. Six conduction edges by internal photoemission were from 0.4 eV too low to 1.4 eV too high. These figures are from before hydrogen was tethered to the anions in the melt. The channel's gap, which the barrier for electrons subtracts, is unchecked, as are the density, the permittivity and the bonds.", "properties": {}}, "caveats": ["The barriers rest on the dipoles of the film's faces, which the potential and the assumed amount of hydrogen set, and the standard errors leave that out. The potential feels no long-range field, and nothing keeps a film unpolarised. So a stack's barriers are for the film's middle, between faces whose own can differ by 2 eV. An insulator that is grown on a sheet may meet it quite differently, and its screening of the sheet's gap isn't included.", "A stack has a gap if r²SCAN gives it over 0.3 eV at its one k-point. The others are averaged in, and the mean is unsound if they are the majority.", "By our own rule, a cell is partly crystallised if its cations' strongest Bragg peak is over half a perfect crystal's. Glassy ones have 0.15 to 0.4 of it, and some lie between.", "The hybrid's gaps of these glasses can miss those of real films by about 2 eV either way. Silica's is 9.9 eV against a measured 8.9 (Afanas'ev and Stesmans, 2000).", "The quick quench leaves defects in some films, such as molecules of water, or silicon with under four anions."], "this_stack": {"electron_barrier_ev": 2.695, "hole_barrier_ev": 1.401, "r2scan_gap_at_one_k_point_ev": 1.924}, "mean_of_all_stacks": {"electron_barrier_ev": 2.938, "hole_barrier_ev": 1.156, "percent_with_a_gap": 100.0}, "partly_crystallised": false, "strongest_bragg_peak_of_the_cations": 0.231, "closest_pair_across_without_hydrogen": {"atoms": "Se–O", "angstrom": 2.79}, "hydrogens_on_no_anion": 0, "oxygens_with_two_or_more_hydrogens": 1, "quench_ps": 14.4, "structure_from_learned_potential": {"lattice_angstrom": [[11.46, 0.0, 0.0], [-5.73, 9.924, 0.0], [0.0, 0.0, 23.85]], "sites_fractional": [["Mo", 0.1269, 0.6718, 0.061], ["Se", 0.7937, 0.3382, 0.9927], ["Se", 0.7943, 0.3407, 0.131], ["Mo", 0.2918, 0.005, 0.062], ["Se", 0.9611, 0.6747, 0.9921], ["Se", 0.9617, 0.6715, 0.1313], ["Mo", 0.1232, 0.1724, 0.0632], ["Se", 0.794, 0.8396, 0.9929], ["Se", 0.7912, 0.8371, 0.1325], ["Mo", 0.2928, 0.5068, 0.0608], ["Se", 0.958, 0.171, 0.9929], ["Se", 0.9582, 0.1728, 0.1326], ["Mo", 0.461, 0.8401, 0.061], ["Se", 0.1253, 0.5043, 0.9915], ["Se", 0.128, 0.5064, 0.1308], ["Mo", 0.4613, 0.3397, 0.062], ["Se", 0.1212, 0.005, 0.9955], ["Se", 0.1257, 0.0072, 0.1317], ["Mo", 0.6273, 0.6721, 0.0616], ["Se", 0.291, 0.3363, 0.9936], ["Se", 0.2937, 0.3412, 0.1301], ["Mo", 0.7926, 0.0056, 0.0629], ["Se", 0.4609, 0.6721, 0.9914], ["Se", 0.46, 0.6731, 0.13], ["Mo", 0.6269, 0.172, 0.0625], ["Se", 0.2939, 0.8392, 0.9922], ["Se", 0.2934, 0.8382, 0.1303], ["Mo", 0.7954, 0.507, 0.0613], ["Se", 0.4602, 0.1723, 0.993], ["Se", 0.4586, 0.1713, 0.1314], ["Mo", 0.9582, 0.8377, 0.0634], ["Se", 0.6275, 0.5057, 0.9923], ["Se", 0.6292, 0.506, 0.1305], ["Mo", 0.9607, 0.339, 0.0621], ["Se", 0.6283, 0.0073, 0.9926], ["Se", 0.6247, 0.0048, 0.1318], ["O", 0.2084, 0.4009, 0.4326], ["O", 0.8691, 0.8673, 0.8121], ["O", 0.6056, 0.851, 0.8637], ["Hf", 0.9362, 0.072, 0.6714], ["Y", 0.414, 0.8383, 0.8321], ["Y", 0.3575, 0.8854, 0.6743], ["Y", 0.7772, 0.7208, 0.3006], ["O", 0.3556, 0.4225, 0.3424], ["Y", 0.5915, 0.2829, 0.5036], ["Y", 0.6648, 0.5916, 0.5919], ["O", 0.1587, 0.0295, 0.3871], ["O", 0.1614, 0.2773, 0.5409], ["Y", 0.6665, 0.0242, 0.6056], ["Y", 0.1192, 0.7077, 0.2847], ["O", 0.2403, 0.0151, 0.8948], ["Y", 0.8184, 0.4109, 0.2715], ["O", 0.7571, 0.6268, 0.6754], ["O", 0.9956, 0.9359, 0.6897], ["O", 0.8524, 0.0141, 0.5929], ["O", 0.2947, 0.6311, 0.361], ["Hf", 0.6928, 0.7325, 0.4656], ["O", 0.5379, 0.919, 0.5294], ["Y", 0.9087, 0.2937, 0.7483], ["Y", 0.6051, 0.9655, 0.4421], ["O", 0.1962, 0.7785, 0.8351], ["O", 0.6277, 0.502, 0.3205], ["O", 0.9307, 0.2513, 0.3677], ["Hf", 0.2168, 0.7095, 0.4258], ["O", 0.13, 0.2061, 0.6593], ["O", 0.5898, 0.2986, 0.2508], ["Y", 0.9361, 0.5845, 0.5177], ["O", 0.799, 0.6992, 0.3965], ["O", 0.3945, 0.098, 0.5075], ["Y", 0.5377, 0.0886, 0.2756], ["O", 0.4956, 0.811, 0.634], ["O", 0.0024, 0.4608, 0.5695], ["Y", 0.9711, 0.0872, 0.5168], ["O", 0.4937, 0.0709, 0.8453], ["O", 0.2768, 0.5259, 0.5826], ["Y", 0.3154, 0.3606, 0.6115], ["Hf", 0.4807, 0.7931, 0.3263], ["Y", 0.2214, 0.938, 0.5461], ["O", 0.9745, 0.4749, 0.691], ["O", 0.2821, 0.2322, 0.246], ["Hf", 0.6788, 0.4739, 0.3958], ["Y", 0.1337, 0.4009, 0.3368], ["Y", 0.5817, 0.4492, 0.7192], ["O", 0.2587, 0.6824, 0.7105], ["O", 0.3948, 0.1384, 0.321], ["O", 0.485, 0.5438, 0.6599], ["O", 0.352, 0.0132, 0.744], ["O", 0.0695, 0.2211, 0.2814], ["Hf", 0.4505, 0.3315, 0.2885], ["O", 0.5267, 0.9134, 0.7557], ["Y", 0.5055, 0.7118, 0.7155], ["Y", 0.1405, 0.0571, 0.2977], ["O", 0.6236, 0.9872, 0.3413], ["Hf", 0.3942, 0.5355, 0.4101], ["O", 0.5848, 0.7329, 0.2827], ["O", 0.79, 0.4948, 0.5849], ["O", 0.1216, 0.7699, 0.483], ["O", 0.9124, 0.939, 0.3047], ["O", 0.7901, 0.396, 0.3606], ["Y", 0.1528, 0.5725, 0.6344], ["Y", 0.0134, 0.85, 0.4278], ["O", 0.754, 0.1859, 0.2585], ["O", 0.9875, 0.7406, 0.7625], ["O", 0.676, 0.2184, 0.5765], ["O", 0.7894, 0.9355, 0.4604], ["Y", 0.0959, 0.6354, 0.7707], ["O", 0.5368, 0.2872, 0.7823], ["O", 0.0476, 0.4923, 0.2828], ["O", 0.385, 0.8951, 0.4145], ["Hf", 0.8239, 0.365, 0.6282], ["O", 0.5219, 0.2955, 0.4169], ["O", 0.8161, 0.6989, 0.5137], ["Y", 0.0754, 0.8954, 0.8315], ["Hf", 0.4226, 0.729, 0.5559], ["O", 0.9417, 0.131, 0.7525], ["O", 0.5501, 0.0681, 0.6684], ["O", 0.0732, 0.9735, 0.505], ["Hf", 0.5575, 0.131, 0.752], ["Hf", 0.8414, 0.7758, 0.7322], ["O", 0.2539, 0.7658, 0.5901], ["O", 0.9016, 0.6371, 0.2706], ["O", 0.3857, 0.857, 0.2762], ["O", 0.9478, 0.2616, 0.4875], ["O", 0.5717, 0.6892, 0.5365], ["O", 0.2867, 0.0178, 0.6306], ["O", 0.4312, 0.4089, 0.8702], ["Y", 0.5539, 0.6428, 0.8499], ["Y", 0.8427, 0.0921, 0.306], ["Y", 0.4906, 0.1998, 0.6238], ["Y", 0.7498, 0.9742, 0.7946], ["O", 0.5058, 0.3717, 0.5708], ["Hf", 0.1342, 0.4213, 0.5074], ["Hf", 0.8624, 0.3256, 0.427], ["O", 0.0427, 0.5117, 0.4487], ["O", 0.7795, 0.4456, 0.4647], ["O", 0.7283, 0.1635, 0.7899], ["Y", 0.215, 0.0895, 0.7075], ["O", 0.4032, 0.6478, 0.8031], ["O", 0.1544, 0.9031, 0.2462], ["O", 0.6798, 0.1766, 0.4492], ["O", 0.6741, 0.3243, 0.6858], ["O", 0.7417, 0.8851, 0.7091], ["O", 0.6345, 0.637, 0.7694], ["O", 0.5546, 0.5323, 0.4432], ["O", 0.4761, 0.5052, 0.2355], ["O", 0.1922, 0.097, 0.7982], ["O", 0.5431, 0.7468, 0.4073], ["O", 0.1064, 0.7496, 0.3712], ["Y", 0.3777, 0.1948, 0.8437], ["O", 0.0156, 0.4426, 0.816], ["O", 0.3087, 0.6369, 0.4827], ["Y", 0.3624, 0.0841, 0.4105], ["O", 0.8464, 0.2025, 0.659], ["O", 0.3973, 0.2769, 0.6799], ["H", 0.3952, 0.484, 0.2153], ["H", 0.2372, 0.946, 0.2253], ["H", 0.5136, 0.5988, 0.2545], ["H", 0.1451, 0.2459, 0.2544], ["H", 0.5834, 0.1174, 0.8608], ["H", 0.2718, 0.9633, 0.9147], ["H", 0.0351, 0.4345, 0.8543], ["H", 0.3626, 0.3988, 0.8965]]}, "structure_after_r2scan": {"lattice_angstrom": [[11.46, 0.0, 0.0], [-5.73, 9.924, 0.0], [0.0, 0.0, 23.85]], "sites_fractional": [["Mo", 0.1226, 0.7326, 0.0607], ["Se", 0.7911, 0.3987, 0.9905], ["Se", 0.7889, 0.4013, 0.1293], ["Mo", 0.2894, 0.0681, 0.0597], ["Se", 0.96, 0.7363, 0.9893], ["Se", 0.9558, 0.7337, 0.1296], ["Mo", 0.1212, 0.2325, 0.0614], ["Se", 0.7912, 0.9028, 0.9906], ["Se", 0.7902, 0.8994, 0.1302], ["Mo", 0.2899, 0.5677, 0.0611], ["Se", 0.9563, 0.2333, 0.9913], ["Se", 0.9563, 0.2335, 0.1318], ["Mo", 0.4598, 0.8993, 0.0609], ["Se", 0.1229, 0.5663, 0.9911], ["Se", 0.1234, 0.5677, 0.1313], ["Mo", 0.4578, 0.4004, 0.059], ["Se", 0.1227, 0.0697, 0.9909], ["Se", 0.1231, 0.0659, 0.1307], ["Mo", 0.624, 0.7339, 0.0593], ["Se", 0.2873, 0.4001, 0.9916], ["Se", 0.2903, 0.3993, 0.1292], ["Mo", 0.7903, 0.068, 0.0614], ["Se", 0.4551, 0.7319, 0.9904], ["Se", 0.459, 0.7325, 0.1308], ["Mo", 0.6217, 0.2329, 0.0601], ["Se", 0.2927, 0.8984, 0.9932], ["Se", 0.2925, 0.9016, 0.129], ["Mo", 0.7925, 0.5686, 0.0584], ["Se", 0.4555, 0.2325, 0.9892], ["Se", 0.4554, 0.2342, 0.1296], ["Mo", 0.9576, 0.9012, 0.06], ["Se", 0.6244, 0.5682, 0.9885], ["Se", 0.6271, 0.5678, 0.1278], ["Mo", 0.9572, 0.3999, 0.0613], ["Se", 0.6244, 0.0665, 0.9909], ["Se", 0.6222, 0.0676, 0.131], ["O", 0.2125, 0.3842, 0.433], ["O", 0.8638, 0.8495, 0.8128], ["O", 0.6021, 0.8282, 0.8646], ["Hf", 0.9387, 0.0583, 0.6736], ["Y", 0.4117, 0.8139, 0.8319], ["Y", 0.3555, 0.8665, 0.6744], ["Y", 0.7818, 0.7046, 0.3018], ["O", 0.3617, 0.4073, 0.3423], ["Y", 0.5959, 0.2664, 0.5043], ["Y", 0.6658, 0.573, 0.5921], ["O", 0.1638, 0.0128, 0.3868], ["O", 0.1663, 0.2604, 0.5409], ["Y", 0.6676, 0.0047, 0.608], ["Y", 0.1218, 0.6913, 0.2851], ["O", 0.2273, 0.9899, 0.8962], ["Y", 0.8215, 0.3953, 0.2728], ["O", 0.7577, 0.6101, 0.6758], ["O", 0.9973, 0.9216, 0.6938], ["O", 0.8561, 0.9988, 0.5949], ["O", 0.2982, 0.6139, 0.3614], ["Hf", 0.6953, 0.7155, 0.4664], ["O", 0.5386, 0.9023, 0.5313], ["Y", 0.9016, 0.2769, 0.7496], ["Y", 0.6075, 0.9486, 0.4439], ["O", 0.1972, 0.7664, 0.8372], ["O", 0.6356, 0.4832, 0.3197], ["O", 0.9368, 0.235, 0.3693], ["Hf", 0.219, 0.6915, 0.426], ["O", 0.132, 0.1912, 0.6604], ["O", 0.592, 0.2797, 0.2487], ["Y", 0.94, 0.5691, 0.5191], ["O", 0.802, 0.6823, 0.3968], ["O", 0.3981, 0.0798, 0.5065], ["Y", 0.5435, 0.0725, 0.2766], ["O", 0.4941, 0.7914, 0.6352], ["O", 0.0035, 0.4425, 0.5714], ["Y", 0.9734, 0.0698, 0.5182], ["O", 0.4838, 0.0456, 0.8476], ["O", 0.2783, 0.5082, 0.583], ["Y", 0.3187, 0.3435, 0.6116], ["Hf", 0.484, 0.7781, 0.3278], ["Y", 0.2246, 0.9215, 0.5459], ["O", 0.9755, 0.458, 0.6923], ["O", 0.2869, 0.222, 0.245], ["Hf", 0.6836, 0.4573, 0.3964], ["Y", 0.1377, 0.3839, 0.3373], ["Y", 0.5822, 0.4293, 0.72], ["O", 0.258, 0.666, 0.7131], ["O", 0.3975, 0.1231, 0.3202], ["O", 0.4866, 0.5252, 0.6603], ["O", 0.3471, 0.9907, 0.7453], ["O", 0.0713, 0.2035, 0.2812], ["Hf", 0.456, 0.3152, 0.2879], ["O", 0.5267, 0.8948, 0.757], ["Y", 0.5052, 0.6926, 0.7157], ["Y", 0.1457, 0.0432, 0.2978], ["O", 0.6272, 0.9727, 0.3426], ["Hf", 0.3985, 0.5189, 0.4104], ["O", 0.5906, 0.7196, 0.285], ["O", 0.7896, 0.4753, 0.585], ["O", 0.1259, 0.7546, 0.4827], ["O", 0.9182, 0.9224, 0.3067], ["O", 0.7941, 0.3783, 0.3615], ["Y", 0.1551, 0.5536, 0.6365], ["Y", 0.0167, 0.8341, 0.4276], ["O", 0.7602, 0.1712, 0.26], ["O", 0.9815, 0.7189, 0.7644], ["O", 0.6782, 0.1995, 0.578], ["O", 0.7912, 0.9188, 0.4621], ["Y", 0.0945, 0.6193, 0.7732], ["O", 0.5316, 0.266, 0.7845], ["O", 0.0505, 0.4761, 0.2839], ["O", 0.3887, 0.8767, 0.4138], ["Hf", 0.8272, 0.3481, 0.6284], ["O", 0.5273, 0.279, 0.4166], ["O", 0.8195, 0.6816, 0.514], ["Y", 0.0717, 0.8837, 0.8286], ["Hf", 0.424, 0.7114, 0.5565], ["O", 0.9379, 0.1158, 0.7546], ["O", 0.5492, 0.049, 0.6705], ["O", 0.0757, 0.9565, 0.5052], ["Hf", 0.5521, 0.1094, 0.7538], ["Hf", 0.8382, 0.7579, 0.7328], ["O", 0.2517, 0.7458, 0.5913], ["O", 0.9063, 0.6214, 0.2693], ["O", 0.3902, 0.8426, 0.2767], ["O", 0.9518, 0.2456, 0.4891], ["O", 0.5741, 0.6728, 0.537], ["O", 0.2892, 0.0022, 0.6305], ["O", 0.4166, 0.3891, 0.8689], ["Y", 0.5542, 0.6216, 0.8501], ["Y", 0.8467, 0.0749, 0.3084], ["Y", 0.4942, 0.1826, 0.6244], ["Y", 0.7456, 0.9566, 0.7955], ["O", 0.508, 0.3531, 0.5714], ["Hf", 0.1384, 0.4043, 0.5081], ["Hf", 0.8667, 0.3094, 0.4281], ["O", 0.0466, 0.4954, 0.4497], ["O", 0.784, 0.4297, 0.4654], ["O", 0.7227, 0.1446, 0.7925], ["Y", 0.2185, 0.0752, 0.7075], ["O", 0.4027, 0.6255, 0.8033], ["O", 0.154, 0.8873, 0.2459], ["O", 0.6844, 0.1602, 0.4505], ["O", 0.6768, 0.3066, 0.6879], ["O", 0.7398, 0.8674, 0.7097], ["O", 0.6346, 0.6182, 0.7699], ["O", 0.558, 0.5148, 0.4436], ["O", 0.4795, 0.4919, 0.2354], ["O", 0.1947, 0.088, 0.798], ["O", 0.547, 0.7306, 0.4084], ["O", 0.108, 0.7312, 0.3713], ["Y", 0.3738, 0.1762, 0.8467], ["O", 0.0105, 0.4257, 0.8177], ["O", 0.3125, 0.6209, 0.483], ["Y", 0.3672, 0.0677, 0.4104], ["O", 0.8463, 0.1846, 0.6608], ["O", 0.4005, 0.2595, 0.6802], ["H", 0.3898, 0.4634, 0.2221], ["H", 0.2405, 0.9283, 0.2275], ["H", 0.517, 0.5838, 0.2551], ["H", 0.1474, 0.2304, 0.2542], ["H", 0.5733, 0.0911, 0.8637], ["H", 0.2547, 0.9224, 0.8907], ["H", 0.0241, 0.4106, 0.8561], ["H", 0.3289, 0.3809, 0.8734]]}, "definitions": "The barrier for holes is the channel's valence edge less the insulator's, and that for electrons is the insulator's conduction edge less the channel's. By our own rule, the glass's valence edge passes over one filled level for every 20 anions, which in oxides usually puts it 0.2 to 0.7 eV under the highest, and with nitrogen can put it further. Its conduction edge passes over up to as many empty levels that are spread over fewer than ten atoms.", "run_times": ["r²SCAN and HSE06 on the channel in our DFT code, 2 runs (3 to 12 atoms): 10 to 58 s each on 16 vCPUs (AMD EPYC).", "melt, quench and vibrations of the glass with PET-MAD, 6 runs (98 atoms): 1,055 to 2,148 s each on 4 vCPUs (AMD EPYC, Intel Xeon).", "r²SCAN relaxation of the glass in our DFT code, 6 runs (98 atoms): 150 to 453 s each on 16 vCPUs (AMD EPYC, Intel Xeon).", "levels of the glass in our DFT code, once with HSE06 and twice with dielectric-dependent PBE0, 6 runs (98 atoms): 297 to 705 s each on 16 vCPUs (AMD EPYC, Intel Xeon).", "melt and quench of the film with PET-MAD, 16 runs (126 atoms): 687 to 2,467 s each on 4 vCPUs (AMD EPYC, Intel Xeon).", "relaxation of the sheet on the film with PET-MAD and D3, 16 runs (162 atoms): 299 to 613 s each on 4 vCPUs (AMD EPYC, Intel Xeon).", "r²SCAN+rVV10 relaxation of the stack in our DFT code, 16 runs (162 atoms): 86 to 252 s each on 16 vCPUs (AMD EPYC, Intel Xeon)."]}